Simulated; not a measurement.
{"formula": "Ba3Pt4In2Ga2", "space_group": "P-3m1", "property": "relaxed structure and formation energy", "method": {"name": "r²SCAN", "program": "our DFT code", "known_error": "On alloys and other crystals with few anions or none in our tests, it missed measured formation enthalpies by 0.05 eV per atom and volumes by 1.5% on average. Its competing phases and elements may have used any of our builds. Put on one zero, their energies agreed within 0.13 meV per atom in nine of ten, but about one magnetic run in fifty ended in another state."}, "notes": ["A learned potential took the relaxation's first steps, and DFT finished it. No distortion of lower symmetry was looked for, except any that an order of spins or orbitals brings, so the crystal may be unstable against one.", "The values with spin–orbit coupling rest on a further run, with no atom moved. All the others leave it out. In our tests on six compounds, our DFT code and VASP differed by 0.01 eV per atom on average in the coupling's effect on the formation energy.", "The hull is built from a list of measured and predicted phases of these elements, in the same method. Most of those were relaxed by a learned potential and then loosely by DFT, which in a few left the potential's cell as it was.", "In our tests the cohesive energies of 22 transition metals missed by 0.4 eV per atom on average, and a compound carries its elements' errors in proportion.", "The states at the Fermi level are averaged over about 0.1 eV.", "A label such as Ba1 counts that element's sites, in the structure's order.", "The formation energy is relative to bcc Ba, fcc Pt, tetragonal In and α-Ga.", "Our list of phases has no other structure of this formula, so none was compared."], "values": {"formation_energy_eV_per_atom": -0.761, "energy_above_hull_meV_per_atom": 116, "cohesive_energy_eV_per_atom": 4.33, "band_gap_eV": 0.0, "states_at_fermi_level_per_eV_per_atom": 0.53, "unenhanced_sommerfeld_coefficient_mJ_per_K2_per_mol_of_atoms": 1.25, "density_g_per_cm3": 8.79, "volume_Å3_per_atom": 26.82, "magnetic_order": "none", "formation_energy_with_spin_orbit_eV_per_atom": -0.727, "band_gap_with_spin_orbit_eV": 0.0, "states_at_fermi_level_with_spin_orbit_per_eV_per_atom": 0.52, "dimensions_of_bonding": 3, "is_polar": false, "nearest_neighbours_Å": {"Pt–Ga": 2.58, "Pt–In": 2.67, "Ba–Pt": 3.31}, "neighbours": {"Ba1": "6 Pt at 3.48 Å and 6 Ga at 3.50 Å", "Ba2": "6 Pt (3 at 3.31 and 3 at 3.53 Å), 3 Ga at 3.51 Å and 3 In at 3.78 Å", "Pt1": "3 Ga at 2.58 Å and 6 Ba (3 at 3.48 and 3 at 3.53 Å)", "Pt2": "4 In (3 at 2.67 and 1 at 2.75 Å) and 3 Ba at 3.31 Å", "In": "4 Pt (3 at 2.67 and 1 at 2.75 Å), 3 In at 3.30 Å and 3 Ba at 3.78 Å", "Ga": "3 Pt at 2.58 Å and 6 Ba (3 at 3.50 and 3 at 3.51 Å)"}, "lowest_mixture_of_other_formulas": [{"formula": "Ba3Pt4In4", "space_group": "Immm", "share_of_atoms": 0.5, "formation_energy_eV_per_atom": -0.833, "structure_is_from": "OQMD"}, {"formula": "BaPtGa", "space_group": "P2_13", "share_of_atoms": 0.273, "formation_energy_eV_per_atom": -0.92, "structure_is_from": "OQMD"}, {"formula": "BaPt2Ga2", "space_group": "P2_1/c", "share_of_atoms": 0.227, "formation_energy_eV_per_atom": -0.92, "structure_is_from": "the Materials Project"}], "energy_above_that_mixture_meV_per_atom": 116}, "structure": {"cell": {"a": 4.464, "c": 17.099}, "sites": [["Ba", "1a", 0, 0, 0], ["Ba", "2c", 0, 0, 0.2775], ["Pt", "2d", "1/3", "2/3", 0.1364], ["Pt", "2d", "1/3", "2/3", 0.6007], ["In", "2d", "1/3", "2/3", 0.4396], ["Ga", "2d", "1/3", "2/3", 0.8616]], "relaxed_in": "r²SCAN", "before_relaxation": {"source": "a calculated one from the Alexandria database", "space_group": "P-3m1", "cell": {"a": 4.506, "c": 17.244}, "sites": [["Ba", "1a", 0, 0, 0], ["Ba", "2c", 0, 0, 0.2772], ["Pt", "2d", "1/3", "2/3", 0.1359], ["Pt", "2d", "1/3", "2/3", 0.6015], ["In", "2d", "1/3", "2/3", 0.4398], ["Ga", "2d", "1/3", "2/3", 0.8618]]}}, "notes_on_the_results": {"notes": ["No lower state came from starting with parallel spins."]}, "run_times": {"relaxation_and_ground_state": ["The learned potential PET-MAD, first guess at the structure, which DFT may not use (11 atoms): 13 s on 4 vCPUs (AMD EPYC).", "Our DFT code, r²SCAN single point, 5 runs (11 atoms): from 9 s (144 k-points, light settings) to 18 s (363 k-points) on 4 vCPUs (AMD EPYC), summing to 71 s.", "Our DFT code, r²SCAN relaxation (11 atoms, 225 k-points, 4 steps): 12 s on 16 vCPUs (AMD EPYC).", "Our DFT code, r²SCAN single point with band energies (11 atoms, 225 k-points, bands at 111 k-points): 12 s on 16 vCPUs (AMD EPYC).", "Our DFT code, r²SCAN single point with density of states (11 atoms, 98 k-points, 784-point k-mesh for the density of states): 13 s on 16 vCPUs (AMD EPYC).", "Our DFT code, r²SCAN+SOC single point with density of states (11 atoms, 98 k-points, 784-point k-mesh for the density of states): 23 s on 16 vCPUs (AMD EPYC).", "Together these used 22 vCPU-minutes."]}}